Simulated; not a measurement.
{"material": "amorphous SiO₂/largely crystalline HfO₂ with an oxide layer of 50% Al and 50% La", "family": "dipole layers between amorphous silica and largely crystalline hafnia", "design": {"dopant": "Al", "codopant": "La", "share": 50}, "added_cations_1e14_per_cm2": {"Al": 3.63, "La": 3.63}, "method": "Learned potentials made this structure. NEP89 quenched the two films, and PET-MAD relaxed them, and then, with every mass set to 25 u, melted the middle of the stack at 5000 K, held it at 3200 K for 4.5 ps, cooled it to 1400 K in 9 ps and then to 100 K, and relaxed it. r²SCAN at 500 eV (PAW, Γ point, dipole correction) then relaxed it for up to 12 steps, towards 0.12 eV/Å. Atoms tagged 0 stayed where the potentials put them, and those tagged 2 moved as one body. The undoped stacks' and crystalline oxides' values were calculated beforehand in the DFT code, with the same PAW files. A threshold shift is the vacuum step of a blank, which is the same stack with a layer of HfO₂, less this stack's.", "check_against_measurements": "This method missed its check: for six elements, differences between mean shifts were 0.32 V off, where 0.25 was allowed and predicting no change gives 0.44. That supports a large change's direction, and not its size. The other quantities are unchecked. Measured with Al alone, in other stacks: +40 mV for each 10¹⁴/cm² (Suarez-Segovia et al., IEEE Electron Device Letters), and +0.12 V for 0.56 nm of its oxide (Zheng et al., IEEE Transactions on Electron Devices, 2022).", "limits": "There is no silicon channel, gate metal or fixed charge, and the layer was put at the interface by hand. The potentials have no explicit long-range electrostatics. PET-MAD's energies favour large dipoles more than r²SCAN's do, so it probably exaggerates differences between layers. The slab's free faces can set its gap. The melt's height is fixed by an assumed volume for each oxide, which the added thickness mostly repeats.", "note": "This is one small glass. Its step scatters from glass to glass by 0.6 to 1.2 V, depending on the layer, so only the mean of many is a prediction. A state's shares are as the DFT code divides it among the atoms, and another division would give other shares.", "zero_of_the_shifts": "The blank only adds HfO₂ to HfO₂, which should shift nothing, yet its vacuum step lies 0.26 ± 0.05 V from that of the stack with no layer, for an unknown cause. So the zero of these shifts is unsure by about that much, and those from the blank were mostly more negative than the measured ones.", "threshold_shift_of_all_cells_V": {"mean": -0.405, "standard_error": 0.08, "cells": 128, "mean_from_the_stack_with_no_layer": -0.14}, "r2SCAN": {"vacuum_step_hafnia_less_silica_eV": -1.559, "slab_gap_eV": 3.169, "highest_filled_state_shares": {"Si": 0.02, "O": 0.94, "Hf": 0.02, "Al": 0.01, "La": 0.01}, "lowest_empty_state_shares": {"Si": 0.0, "O": 0.46, "Hf": 0.53, "Al": 0.0, "La": 0.01}, "threshold_shift_V": -0.358, "largest_force_left_eV_per_angstrom": 0.07, "dopants": {"Al": {"effective_coordination_number": 4.18, "oxygen_bond_angstrom": 1.799, "share_of_its_oxygens_on_Si": 0.56, "share_of_its_oxygens_on_Hf": 0.44}, "La": {"effective_coordination_number": 5.51, "oxygen_bond_angstrom": 2.46, "share_of_its_oxygens_on_Si": 0.32, "share_of_its_oxygens_on_Hf": 0.82}}, "Si_O_Si_bridges": 41, "oxygens_on_one_Si": 14, "O_O_bonds": 0}, "structure_from_the_learned_potentials": {"cell_angstrom": [10.5, 10.5, 29.0], "elements": "Si Si O O Si O Si O O O O O Si O O O Si O O O O Si O O Si O O O O O Si O O O O O O Si O O Si O O O Si O O O O O O Si O Si O O O Si O Si Si O Si Si Si Si Si O Si O Si O O O O Hf O Hf O O Hf O O Hf Hf Hf O Hf Hf O Hf O O O O O O O O Hf Hf O O O Hf Hf O Hf O O O O O Hf O O Hf Hf O O O Hf O O O O O Hf O O O Hf Hf O O O O Hf Hf Hf O O O O O Al Al O O La La Al O O O O O La La O O O O Al", "tags": "11101100101010010100111100111001100011101110011100100000011110100000011022212222111112112111122221212221221222112112221111211121112221221121212111111111111111111111", "positions_angstrom": [[9.306, 6.828, 11.574], [0.81, 3.977, 11.636], [9.501, 7.498, 10.062], [8.092, 8.083, 7.732], [0.195, 2.754, 9.06], [8.218, 7.717, 12.426], [3.524, 4.917, 7.758], [3.116, 3.634, 6.813], [2.685, 0.834, 10.286], [4.098, 6.416, 5.266], [4.266, 3.504, 11.774], [0.769, 2.7, 5.837], [1.291, 1.077, 11.046], [2.774, 8.664, 6.236], [2.64, 6.227, 7.399], [7.342, 1.513, 9.894], [5.498, 5.743, 5.898], [0.372, 4.031, 10.052], [1.29, 6.825, 5.31], [4.812, 10.078, 5.83], [4.334, 6.158, 11.326], [4.498, 4.661, 10.69], [2.052, 4.842, 12.121], [5.05, 0.168, 10.711], [6.309, 0.128, 6.024], [5.06, 5.32, 7.405], [6.668, 7.119, 10.373], [5.518, 8.24, 12.486], [3.544, 4.58, 9.345], [6.863, 2.955, 7.467], [2.055, 2.389, 6.793], [4.945, 1.866, 8.876], [3.02, 7.747, 13.08], [10.346, 6.828, 7.651], [1.585, 2.335, 8.351], [8.13, 5.674, 8.745], [6.6, 0.269, 14.779], [6.632, 0.542, 10.992], [7.188, 3.395, 19.143], [6.619, 6.899, 5.842], [7.655, 1.023, 13.781], [0.026, 1.473, 10.072], [8.45, 5.444, 11.284], [3.594, 10.123, 8.265], [2.75, 7.057, 6.005], [10.053, 3.733, 12.605], [6.085, 4.551, 10.192], [7.315, 9.606, 10.996], [6.418, 1.572, 5.265], [9.166, 7.465, 5.41], [6.632, 1.236, 12.466], [3.431, 10.082, 6.659], [10.021, 4.987, 5.9], [7.791, 7.989, 6.125], [2.642, 0.963, 6.295], [6.151, 4.342, 5.291], [6.517, 0.387, 7.609], [4.399, 6.953, 12.724], [0.969, 10.365, 12.001], [4.045, 0.644, 9.47], [4.443, 9.178, 16.733], [9.66, 3.036, 7.82], [7.287, 5.61, 10.146], [9.029, 7.041, 8.572], [10.364, 6.546, 6.04], [6.956, 3.012, 5.834], [6.589, 1.735, 8.495], [8.534, 3.008, 5.438], [9.867, 3.431, 6.245], [8.241, 2.336, 14.575], [6.907, 8.157, 11.587], [7.341, 9.453, 5.572], [5.949, 7.408, 23.729], [8.341, 9.157, 21.722], [3.141, 0.407, 23.676], [5.433, 2.118, 19.205], [5.62, 2.158, 21.918], [9.758, 0.404, 22.207], [5.948, 0.408, 23.729], [3.092, 9.159, 21.72], [1.75, 4.764, 16.19], [3.823, 4.863, 16.172], [10.472, 9.642, 17.319], [3.924, 2.243, 16.242], [10.49, 8.144, 16.039], [7.092, 9.157, 23.306], [1.365, 4.807, 18.222], [8.667, 2.078, 19.577], [4.507, 7.408, 22.202], [1.796, 3.788, 14.37], [2.888, 8.863, 19.576], [4.601, 7.91, 20.099], [8.835, 0.061, 13.323], [5.62, 5.657, 21.917], [3.091, 2.159, 21.72], [0.699, 0.404, 23.732], [3.091, 5.661, 21.72], [0.548, 8.768, 14.176], [8.389, 3.909, 23.681], [6.851, 5.211, 20.044], [1.844, 5.655, 23.307], [5.948, 3.909, 23.731], [0.369, 9.156, 21.919], [4.728, 7.981, 15.695], [7.094, 5.657, 23.307], [1.844, 2.156, 23.307], [5.813, 2.397, 17.107], [7.093, 2.157, 23.308], [0.699, 3.906, 23.735], [3.14, 3.908, 23.675], [9.134, 1.973, 17.672], [8.178, 8.972, 18.631], [8.341, 2.159, 21.723], [10.421, 2.934, 14.38], [0.479, 1.093, 14.557], [3.141, 7.408, 23.678], [9.756, 7.405, 22.207], [4.508, 3.909, 22.203], [2.036, 2.701, 16.688], [7.067, 0.776, 19.274], [10.095, 4.172, 15.911], [10.484, 5.759, 19.269], [0.369, 5.656, 21.92], [10.03, 6.896, 17.574], [1.573, 10.365, 19.475], [9.578, 7.389, 20.184], [0.368, 2.156, 21.922], [6.261, 9.196, 19.687], [3.673, 1.925, 18.354], [4.768, 0.195, 20.075], [0.7, 7.406, 23.732], [1.845, 9.154, 23.306], [9.757, 3.905, 22.208], [6.676, 7.023, 19.307], [8.39, 7.408, 23.682], [8.39, 0.406, 23.68], [5.09, 4.004, 20.118], [7.903, 7.122, 17.623], [4.508, 0.409, 22.204], [10.33, 9.133, 19.281], [5.619, 9.158, 21.916], [9.704, 0.432, 20.102], [8.341, 5.66, 21.722], [3.866, 2.152, 14.154], [4.111, 0.123, 15.951], [4.992, 6.178, 15.635], [1.372, 7.261, 13.521], [5.793, 9.364, 17.678], [8.463, 5.386, 18.597], [1.529, 2.178, 18.901], [7.845, 3.782, 16.632], [2.985, 3.423, 13.0], [3.181, 8.835, 17.63], [9.934, 3.787, 20.066], [0.169, 6.728, 12.367], [8.517, 8.268, 15.967], [6.606, 5.951, 16.488], [7.955, 0.019, 16.825], [4.526, 10.47, 13.625], [1.274, 6.589, 15.239], [1.625, 2.45, 11.922], [1.375, 7.63, 19.455], [4.94, 5.999, 13.892], [0.055, 10.31, 13.48]]}, "structure_after_r2SCAN": {"cell_angstrom": [10.5, 10.5, 29.0], "elements": "Si Si O O Si O Si O O O O O Si O O O Si O O O O Si O O Si O O O O O Si O O O O O O Si O O Si O O O Si O O O O O O Si O Si O O O Si O Si Si O Si Si Si Si Si O Si O Si O O O O Hf O Hf O O Hf O O Hf Hf Hf O Hf Hf O Hf O O O O O O O O Hf Hf O O O Hf Hf O Hf O O O O O Hf O O Hf Hf O O O Hf O O O O O Hf O O O Hf Hf O O O O Hf Hf Hf O O O O O Al Al O O La La Al O O O O O La La O O O O Al", "tags": "11101100101010010100111100111001100011101110011100100000011110100000011022212222111112112111122221212221221222112112221111211121112221221121212111111111111111111111", "positions_angstrom": [[9.214, 6.757, 11.557], [0.715, 3.929, 11.646], [9.455, 7.479, 10.079], [8.092, 8.083, 7.732], [0.185, 2.73, 9.051], [8.117, 7.62, 12.426], [3.524, 4.917, 7.758], [3.116, 3.634, 6.813], [2.68, 0.826, 10.298], [4.098, 6.416, 5.266], [4.183, 3.435, 11.734], [0.769, 2.7, 5.837], [1.252, 1.029, 11.009], [2.774, 8.664, 6.236], [2.64, 6.227, 7.399], [7.354, 1.443, 9.872], [5.498, 5.743, 5.898], [0.317, 3.995, 10.059], [1.29, 6.825, 5.31], [4.812, 10.078, 5.83], [4.264, 6.086, 11.272], [4.451, 4.588, 10.657], [1.96, 4.792, 12.142], [5.026, 0.109, 10.664], [6.309, 0.128, 6.024], [5.06, 5.32, 7.405], [6.588, 7.055, 10.35], [5.418, 8.114, 12.486], [3.499, 4.534, 9.321], [6.863, 2.955, 7.467], [2.055, 2.389, 6.793], [4.944, 1.869, 8.886], [2.901, 7.644, 13.036], [10.346, 6.828, 7.651], [1.585, 2.335, 8.351], [8.13, 5.674, 8.745], [6.459, 0.078, 14.61], [6.609, 0.471, 10.942], [6.836, 3.221, 19.005], [6.619, 6.899, 5.842], [7.563, 0.863, 13.691], [0.002, 1.419, 10.02], [8.365, 5.381, 11.254], [3.594, 10.123, 8.265], [2.75, 7.057, 6.005], [9.943, 3.637, 12.585], [6.037, 4.484, 10.145], [7.23, 9.512, 10.998], [6.418, 1.572, 5.265], [9.166, 7.465, 5.41], [6.597, 1.201, 12.387], [3.431, 10.082, 6.659], [10.021, 4.987, 5.9], [7.791, 7.989, 6.125], [2.642, 0.963, 6.295], [6.151, 4.342, 5.291], [6.517, 0.387, 7.609], [4.275, 6.841, 12.689], [0.94, 10.294, 11.945], [4.027, 0.647, 9.458], [4.108, 9.013, 16.587], [9.66, 3.036, 7.82], [7.226, 5.561, 10.099], [9.029, 7.041, 8.572], [10.364, 6.546, 6.04], [6.956, 3.012, 5.834], [6.589, 1.735, 8.495], [8.534, 3.008, 5.438], [9.867, 3.431, 6.245], [8.125, 2.14, 14.542], [6.81, 8.066, 11.586], [7.341, 9.453, 5.572], [5.543, 7.212, 23.566], [7.935, 8.96, 21.559], [2.735, 0.211, 23.513], [5.084, 1.924, 19.062], [5.214, 1.961, 21.755], [9.352, 0.208, 22.044], [5.542, 0.212, 23.566], [2.686, 8.962, 21.556], [1.509, 4.648, 16.148], [3.571, 4.697, 16.133], [10.125, 9.465, 17.193], [3.619, 2.077, 16.132], [10.178, 7.977, 15.911], [6.687, 8.96, 23.143], [1.082, 4.642, 18.168], [8.296, 1.907, 19.438], [4.101, 7.211, 22.039], [1.653, 3.671, 14.33], [2.527, 8.692, 19.404], [4.217, 7.703, 19.944], [8.764, -0.067, 13.227], [5.214, 5.46, 21.754], [2.685, 1.962, 21.557], [0.293, 0.208, 23.569], [2.685, 5.464, 21.557], [0.401, 8.638, 14.106], [7.983, 3.712, 23.518], [6.455, 5.041, 19.87], [1.439, 5.458, 23.144], [5.542, 3.712, 23.568], [-0.036, 8.96, 21.756], [4.423, 7.762, 15.636], [6.688, 5.46, 23.144], [1.438, 1.959, 23.144], [5.51, 2.204, 16.967], [6.688, 1.96, 23.144], [0.293, 3.709, 23.572], [2.734, 3.711, 23.512], [8.819, 1.795, 17.552], [7.829, 8.788, 18.51], [7.935, 1.962, 21.56], [10.297, 2.786, 14.34], [0.419, 0.959, 14.48], [2.735, 7.212, 23.515], [9.351, 7.209, 22.044], [4.102, 3.712, 22.04], [1.722, 2.56, 16.591], [6.713, 0.591, 19.139], [9.876, 4.029, 15.843], [10.142, 5.573, 19.134], [-0.037, 5.459, 21.757], [9.719, 6.71, 17.427], [1.201, 10.182, 19.362], [9.21, 7.197, 20.028], [-0.038, 1.959, 21.759], [5.902, 9.002, 19.55], [3.34, 1.702, 18.209], [4.393, -0.006, 19.925], [0.295, 7.209, 23.569], [1.44, 8.958, 23.143], [9.351, 3.709, 22.045], [6.314, 6.852, 19.15], [7.984, 7.211, 23.519], [7.984, 0.21, 23.517], [4.71, 3.808, 19.957], [7.602, 6.952, 17.49], [4.102, 0.212, 22.041], [9.968, 8.956, 19.148], [5.213, 8.962, 21.753], [9.327, 0.251, 19.95], [7.935, 5.463, 21.559], [3.716, 2.054, 14.054], [3.865, -0.051, 15.766], [4.724, 5.992, 15.575], [1.262, 7.135, 13.494], [5.433, 9.204, 17.565], [8.12, 5.21, 18.469], [1.159, 1.996, 18.751], [7.59, 3.617, 16.48], [2.886, 3.363, 12.958], [2.801, 8.745, 17.452], [9.575, 3.593, 19.917], [0.063, 6.592, 12.35], [8.206, 8.088, 15.837], [6.327, 5.753, 16.391], [7.613, -0.142, 16.727], [4.376, 10.389, 13.45], [1.074, 6.455, 15.184], [1.541, 2.401, 11.896], [1.024, 7.452, 19.312], [4.738, 5.817, 13.832], [-0.017, 10.194, 13.4]]}, "run_times": ["melt and quench of 2 cells with the learned potential PET-MAD, 64 runs (164 atoms): 2,289 to 4,539 s each on 4 vCPUs (AMD EPYC, Intel Xeon).", "r²SCAN relaxation, 128 runs (164 atoms): 127 to 995 s each on 16 vCPUs (AMD EPYC, Intel Xeon).", "HSE06 single point, 4 runs (164 atoms): 463 to 758 s each on 16 vCPUs (AMD EPYC)."]}